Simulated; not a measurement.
{"formula": "Y4MgCr3O12", "space_group": "P-1", "property": "band gap", "method": {"name": "HSE06, without phonons or spin–orbit coupling", "program": "dft", "known_error": "In our tests on 44 magnetic insulators of 3d metals, HSE06 missed the measured gap, mostly an edge of absorption, by 0.7 eV on average, and was usually too wide."}, "notes": ["The least direct gap is taken within one spin.", "HSE06's band edges were sought on its k-mesh, at points where the ground state's bands lie at or near their edges, and where its own levels pointed to a narrower gap. So a place that symmetry doesn't fix is usually taken from those bands, and is only rough.", "HSE06 can hold up moments and open a false gap in a compound that is really a metal, as many with one d electron or a mixed valence are.", "Coordinates of k are in the reciprocal axes of the conventional cell.", "The remaining notes are on the crystal's structure and ground state.", "r²SCAN+U can choose the wrong magnetic order, or give one to a crystal that really has none."], "structure": {"cell": {"a": 5.24, "b": 5.526, "c": 7.577, "alpha": 90.12, "beta": 90.12, "gamma": 90.16}, "sites": [["Y", "2i", 0.0182, 0.43, 0.749], ["Y", "2i", 0.4871, 0.9353, 0.7478], ["Mg", "1a", 0, 0, 0], ["Cr", "1b", 0, 0, 0.5], ["Cr", "1e", 0.5, 0.5, 0], ["Cr", "1h", 0.5, 0.5, 0.5], ["O", "2i", 0.1045, 0.9627, 0.253], ["O", "2i", 0.1939, 0.6968, 0.5553], ["O", "2i", 0.2066, 0.6843, 0.9479], ["O", "2i", 0.3083, 0.1983, 0.5537], ["O", "2i", 0.3197, 0.209, 0.9453], ["O", "2i", 0.3925, 0.4625, 0.2487]], "relaxed_in": "r²SCAN+U (U = 1 eV on Cr)", "starting_structure": "a guess, made by putting other elements into another crystal's structure, and relaxing or resizing it with learned potentials"}, "values": {"band_gap_eV": 1.67, "gap_type": "indirect", "valence_top_at": "zone-boundary point k = (0.5, −0.5, 0)", "conduction_bottom_at": "zone-boundary point k = (0, 0, 0.5)", "least_direct_gap_eV": 1.79, "least_direct_gap_at": "near k = (0.09, 0, 0.23)", "sizes_of_the_largest_moments_within_atomic_spheres_μB": {"Cr": 2.42}}, "ground_state": {"method": "r²SCAN+U", "program": "dft", "energy_above_hull_meV_per_atom": 5, "band_gap_eV": 0.23, "magnetic_order": "ferrimagnetic"}, "notes_on_the_results": {"notes": ["Both edges belong to the majority spin."]}, "run_times": {"this_property": ["HSE06 single point with band energies, 2 runs (20 atoms, 32 k-points, spin-polarised): 90 s (bands at 3 k-points) and 1.8 min (bands at 14 k-points) on 16 vCPUs (AMD EPYC)."]}}